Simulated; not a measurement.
{"material": "ZrNi₂Ga on BeTe(001)", "family": "metallic compounds on III–V and II–VI semiconductors", "design": {"semiconductor": "BeTe", "face": "(001)", "contact": "ZrNi2Ga"}, "name": "ZrNi₂Ga on BeTe(001)", "semiconductor": "BeTe", "semiconductor_face": "(001)", "contact": "ZrNi2Ga", "contact_structure": "relaxed from COD 1522464", "contact_space_group": "Fm-3m", "spin": "none, so any magnetic order is left out", "terminating_element": null, "segregated_element": null, "method": "Periodic cells of alternating semiconductor and contact, each with two interfaces and its own orientation of the contact, which takes the strain. The learned potential PET-MAD chose each cell's endings and arrangement. Our DFT code then relaxed all but the semiconductor's middle in r²SCAN (PAW, 480 eV). A barrier joins r²SCAN's Fermi level to the bulk's HSE06 band edges through the electrostatic potential in that middle, with spin–orbit coupling in the valence edge. It and the interface energy are means of the cell's two interfaces. The interface energy is against the bulk semiconductor and the strained contact, whose strain energy is the learned potential's, at the chemical potentials given, which are in the middle of any range that is left free, and against the pure element for any added atoms. That with no reservoir has each cell at the potentials that favour it least, of those that the two crystals allow. A relaxation has settled once its forces are under 0.12 eV/Å and the next step promises under 0.03 eV, or once they are under 0.35 eV/Å and two steps have gained under 0.03 eV.", "check_against_measurements": {"summary": "This method failed its comparison with measurements on such contacts. Against 47 published barriers of cleanly laid contacts on III–V crystals, nearly all pure metals and two on an antimony-covered face, it was 0.30 eV off (root mean square), and 0.19 eV too low on average. The difference between two contacts on one crystal was 0.22 eV off, which is worse than the 0.17 eV of predicting none, though the difference between two semiconductors under one metal did beat that. These compounds, the ordered alloys and interface energies are unchecked. So these values are this method's, and aren't known to be a real contact's.", "properties": {}}, "notes": ["every interface is clean and at 0 K; the search lets the outer 3 to 4 Å of each crystal mix, which for a reactive metal can take up most or all of the contact, as that may be only 11 Å thick", "the search is short and can miss the lowest arrangement, and the barriers have no image lowering or band bending", "the k-mesh is shifted to leave out the zone's centre, so states at a band's very edge aren't sampled; a negative barrier means that the Fermi level lies in the band, and its size is rough", "VASP supplied the band edges' small steps from the k-mesh to the true extrema, and the spin–orbit shift", "the comparison with measurements above has no II–VI crystal; in a separate one, electron barriers on ZnS, ZnTe and CdTe were nearly 0.4 eV too low"], "caution": "Some of these results are doubtful; see the notes after them.", "electron_barrier_eV": 1.91, "hole_barrier_eV": 0.5, "hse06_band_gap_eV": 2.41, "interface_energy_J_per_m2": 0.31, "interface_energy_with_no_reservoir_J_per_m2": 0.83, "values_are": "means over the cells", "cells_without_a_result": 0, "barrier_standard_error_eV": 0.18, "barrier_standard_error_is": "from the difference between a cell's two interfaces", "chemical_potentials_against_the_elements_eV": {"Be": -0.47, "Te": -0.47, "Zr": -0.72, "Ni": -0.36, "Ga": -0.72}, "cells": [{"contact_face": "(100)", "contact_strains_percent": [-6.6, -6.6], "area_angstrom2": 64.1, "formula": "Be32Ga20Ni32Te36Zr20", "electron_barrier_eV": 1.82, "hole_barrier_eV": 0.59, "interface_energy_J_per_m2": 0.03, "k_mesh": [4, 4, 1], "largest_force_eV_per_angstrom": 0.026, "relaxation_settled": true, "thickest_mixed_layer_angstrom": 0.0, "contact_atoms": 72, "contact_atoms_over_3.6_angstrom_from_the_semiconductors": 56, "structure_from_the_learned_potential": {"lattice_angstrom": [[8.005, 0.0, 0.0], [0.0, 8.005, 0.0], [-2.014, -2.001, 41.246]], "species": ["Ni", "Ni", "Ni", "Ni", "Ni", "Ni", "Ni", "Ni", "Ga", "Ga", "Ga", "Ga", "Zr", "Zr", "Zr", "Zr", "Te", "Te", "Te", "Te", "Be", "Be", "Be", "Be", "Te", "Te", "Te", "Te", "Be", "Be", "Be", "Be", "Te", "Te", "Te", "Te", "Be", "Be", "Be", "Be", "Te", "Te", "Te", "Te", "Be", "Be", "Be", "Be", "Te", "Te", "Te", "Te", "Be", "Be", "Be", "Be", "Te", "Te", "Te", "Te", "Be", "Be", "Be", "Be", "Te", "Te", "Te", "Te", "Be", "Be", "Be", "Be", "Te", "Te", "Te", "Te", "Be", "Be", "Be", "Be", "Te", "Te", "Te", "Te", "Zr", "Zr", "Zr", "Zr", "Ga", "Ga", "Ga", "Ga", "Ni", "Ni", "Ni", "Ni", "Ni", "Ni", "Ni", "Ni", "Zr", "Zr", "Zr", "Zr", "Ga", "Ga", "Ga", "Ga", "Ni", "Ni", "Ni", "Ni", "Ni", "Ni", "Ni", "Ni", "Zr", "Zr", "Zr", "Zr", "Ga", "Ga", "Ga", "Ga", "Ni", "Ni", "Ni", "Ni", "Ni", "Ni", "Ni", "Ni", "Zr", "Zr", "Zr", "Zr", "Ga", "Ga", "Ga", "Ga"], "cartesian_positions_angstrom": [[2.0, 4.001, -15.489], [4.01, 6.0, -15.528], [8.013, 2.012, -15.529], [4.01, 1.977, -15.528], [0.008, 6.018, -15.528], [6.008, -0.004, -15.487], [6.018, 3.999, -15.489], [2.003, 8.003, -15.486], [2.01, 6.001, -14.175], [6.011, 2.0, -14.176], [2.009, 2.001, -14.176], [6.01, 6.0, -14.176], [4.012, 4.001, -13.602], [8.014, -0.001, -13.598], [0.009, 4.002, -13.597], [4.011, 8.004, -13.597], [8.009, 6.006, -11.335], [8.01, 2.004, -11.334], [4.007, 6.003, -11.335], [4.007, 2.003, -11.335], [2.005, 2.003, -9.908], [2.004, 6.005, -9.909], [6.006, 6.006, -9.91], [6.007, 2.003, -9.908], [6.006, 4.005, -8.498], [2.005, 4.003, -8.498], [2.005, 8.006, -8.497], [6.006, 8.004, -8.497], [8.007, 4.004, -7.075], [0.002, 0.001, -7.074], [4.004, 0.001, -7.073], [4.004, 4.004, -7.074], [4.004, 6.003, -5.663], [4.003, 2.002, -5.663], [0.001, 6.003, -5.663], [0.001, 2.002, -5.662], [6.004, 2.001, -4.245], [6.004, 6.004, -4.245], [2.001, 2.001, -4.245], [2.001, 6.004, -4.245], [6.004, 4.002, -2.83], [6.004, 8.005, -2.83], [2.001, 4.002, -2.83], [2.001, 8.005, -2.83], [0.0, 0.0, -1.415], [0.0, 4.002, -1.415], [4.002, 0.0, -1.415], [4.002, 4.002, -1.415], [0.0, 2.001, 0.0], [0.0, 6.004, 0.0], [4.002, 2.001, 0.0], [4.002, 6.004, 0.0], [2.001, 6.004, 1.415], [2.001, 2.001, 1.415], [6.004, 6.004, 1.415], [6.004, 2.001, 1.415], [2.001, 8.005, 2.83], [2.001, 4.002, 2.83], [6.004, 8.005, 2.83], [6.004, 4.002, 2.83], [4.002, 4.002, 4.245], [4.002, 0.0, 4.245], [8.005, 4.002, 4.245], [8.005, 0.0, 4.245], [4.0, 6.003, 5.662], [4.003, 2.0, 5.661], [-0.001, 6.003, 5.662], [-0.003, 2.0, 5.662], [1.999, 6.004, 7.076], [1.999, 2.002, 7.074], [6.001, 2.002, 7.076], [6.001, 6.002, 7.074], [2.0, 8.004, 8.496], [5.998, 4.001, 8.497], [1.997, 4.001, 8.496], [6.004, -0.002, 8.494], [8.0, 4.0, 9.909], [4.001, 8.001, 9.906], [-0.002, -0.003, 9.908], [3.997, 4.0, 9.908], [3.998, 1.996, 11.334], [7.999, 1.996, 11.335], [-0.006, 6.0, 11.336], [3.995, 5.999, 11.335], [1.997, 1.994, 13.6], [5.999, 1.994, 13.603], [5.999, 5.996, 13.603], [1.997, 5.997, 13.605], [3.999, 3.994, 14.18], [4.0, 7.996, 14.18], [-0.003, 3.994, 14.18], [-0.004, 7.996, 14.18], [1.999, 3.994, 15.494], [6.002, 7.993, 15.494], [6.002, 3.982, 15.492], [2.0, 0.007, 15.492], [3.99, 5.996, 15.532], [0.011, 1.994, 15.533], [4.004, 1.993, 15.533], [7.99, 5.996, 15.532], [3.999, 7.995, 17.274], [3.999, 3.993, 17.273], [-0.003, 7.995, 17.273], [-0.003, 3.994, 17.274], [1.999, 1.993, 17.192], [1.996, 5.996, 17.172], [6.001, 1.991, 17.178], [5.998, 5.993, 17.18], [6.003, 8.006, 18.925], [6.001, 3.996, 18.925], [1.999, 7.993, 18.926], [2.0, 4.004, 18.926], [4.003, 1.994, 18.927], [3.996, 5.995, 18.927], [-0.011, 1.992, 18.926], [0.003, 5.996, 18.928], [1.998, 5.998, 20.631], [1.996, 1.996, 20.618], [6.0, 5.998, 20.618], [6.0, 1.996, 20.63], [-0.004, 7.999, 20.624], [-0.004, 3.997, 20.622], [3.999, 7.999, 20.622], [3.999, 3.996, 20.624], [4.005, 6.003, 22.323], [3.993, 2.0, 22.323], [-0.006, 6.002, 22.321], [0.004, 2.001, 22.325], [1.996, 8.01, 22.323], [1.995, 3.992, 22.323], [5.997, 7.994, 22.323], [5.998, 4.0, 22.322], [-0.006, 4.001, 23.974], [-0.006, 8.001, 23.973], [3.997, 4.0, 23.973], [3.996, 8.002, 23.974], [5.997, 6.003, 24.069], [5.998, 2.0, 24.064], [1.995, 5.998, 24.062], [1.995, 1.996, 24.084]]}, "structure_relaxed_in_r2scan": {"lattice_angstrom": [[8.005, 0.0, 0.0], [0.0, 8.005, 0.0], [-2.014, -2.003, 41.22]], "species": ["Ni", "Ni", "Ni", "Ni", "Ni", "Ni", "Ni", "Ni", "Ga", "Ga", "Ga", "Ga", "Zr", "Zr", "Zr", "Zr", "Te", "Te", "Te", "Te", "Be", "Be", "Be", "Be", "Te", "Te", "Te", "Te", "Be", "Be", "Be", "Be", "Te", "Te", "Te", "Te", "Be", "Be", "Be", "Be", "Te", "Te", "Te", "Te", "Be", "Be", "Be", "Be", "Te", "Te", "Te", "Te", "Be", "Be", "Be", "Be", "Te", "Te", "Te", "Te", "Be", "Be", "Be", "Be", "Te", "Te", "Te", "Te", "Be", "Be", "Be", "Be", "Te", "Te", "Te", "Te", "Be", "Be", "Be", "Be", "Te", "Te", "Te", "Te", "Zr", "Zr", "Zr", "Zr", "Ga", "Ga", "Ga", "Ga", "Ni", "Ni", "Ni", "Ni", "Ni", "Ni", "Ni", "Ni", "Zr", "Zr", "Zr", "Zr", "Ga", "Ga", "Ga", "Ga", "Ni", "Ni", "Ni", "Ni", "Ni", "Ni", "Ni", "Ni", "Zr", "Zr", "Zr", "Zr", "Ga", "Ga", "Ga", "Ga", "Ni", "Ni", "Ni", "Ni", "Ni", "Ni", "Ni", "Ni", "Zr", "Zr", "Zr", "Zr", "Ga", "Ga", "Ga", "Ga"], "cartesian_positions_angstrom": [[2.004, 4.001, -15.497], [4.01, 6.002, -15.564], [8.012, 2.009, -15.563], [4.009, 1.994, -15.564], [0.007, 6.007, -15.563], [6.007, -0.002, -15.497], [6.014, 4.001, -15.498], [2.006, 8.004, -15.497], [2.009, 6.002, -14.145], [6.01, 2.0, -14.145], [2.009, 2.001, -14.145], [6.01, 6.002, -14.145], [4.009, 4.001, -13.6], [8.011, 0.0, -13.601], [0.006, 4.003, -13.598], [4.008, 8.004, -13.598], [8.007, 6.006, -11.335], [8.008, 2.002, -11.336], [4.005, 6.003, -11.336], [4.005, 2.001, -11.335], [2.004, 2.002, -9.906], [2.004, 6.004, -9.906], [6.006, 6.004, -9.905], [6.006, 2.002, -9.907], [6.006, 4.002, -8.497], [2.003, 4.003, -8.497], [2.003, 8.005, -8.498], [6.005, 8.006, -8.498], [8.007, 4.003, -7.077], [0.002, 0.0, -7.078], [4.004, 0.001, -7.078], [4.004, 4.003, -7.078], [4.003, 6.004, -5.661], [4.003, 2.002, -5.662], [0.0, 6.004, -5.661], [0.0, 2.002, -5.662], [6.004, 2.001, -4.245], [6.004, 6.004, -4.245], [2.001, 2.001, -4.245], [2.001, 6.004, -4.245], [6.004, 4.002, -2.83], [6.004, 8.005, -2.83], [2.001, 4.002, -2.83], [2.001, 8.005, -2.83], [0.0, 0.0, -1.415], [0.0, 4.002, -1.415], [4.002, 0.0, -1.415], [4.002, 4.002, -1.415], [0.0, 2.001, 0.0], [0.0, 6.004, 0.0], [4.002, 2.001, 0.0], [4.002, 6.004, 0.0], [2.001, 6.004, 1.415], [2.001, 2.001, 1.415], [6.004, 6.004, 1.415], [6.004, 2.001, 1.415], [2.001, 8.005, 2.83], [2.001, 4.002, 2.83], [6.004, 8.005, 2.83], [6.004, 4.002, 2.83], [4.002, 4.002, 4.245], [4.002, 0.0, 4.245], [8.005, 4.002, 4.245], [8.005, 0.0, 4.245], [4.002, 6.003, 5.664], [4.0, 2.001, 5.663], [-0.002, 6.003, 5.663], [-0.001, 2.001, 5.663], [2.0, 6.001, 7.08], [2.0, 1.999, 7.081], [6.002, 1.998, 7.08], [6.002, 6.001, 7.081], [2.002, 8.001, 8.502], [6.001, 3.998, 8.501], [1.998, 4.0, 8.502], [6.003, -0.003, 8.501], [8.002, 3.997, 9.913], [4.002, 7.999, 9.914], [-0.0, -0.006, 9.913], [3.999, 3.996, 9.913], [4.002, 1.995, 11.345], [8.002, 1.995, 11.345], [-0.002, 5.998, 11.345], [3.999, 5.997, 11.345], [1.999, 1.993, 13.609], [6.002, 1.991, 13.612], [6.001, 5.993, 13.609], [1.998, 5.995, 13.612], [4.001, 3.994, 14.158], [4.001, 7.995, 14.158], [-0.002, 3.994, 14.158], [-0.002, 7.995, 14.158], [2.0, 3.993, 15.511], [6.002, 7.988, 15.511], [6.002, 3.986, 15.511], [2.0, 0.0, 15.511], [3.999, 5.994, 15.577], [0.004, 1.992, 15.576], [4.001, 1.992, 15.576], [7.995, 5.994, 15.577], [4.001, 7.995, 17.264], [4.001, 3.993, 17.263], [-0.002, 7.995, 17.263], [-0.002, 3.993, 17.264], [2.0, 1.992, 17.178], [1.999, 5.995, 17.16], [6.002, 1.99, 17.163], [6.001, 5.993, 17.174], [6.003, 8.007, 18.914], [6.002, 3.988, 18.914], [2.0, 7.987, 18.914], [2.0, 4.008, 18.914], [4.008, 1.991, 18.917], [3.991, 5.993, 18.918], [-0.014, 1.991, 18.917], [0.007, 5.993, 18.918], [1.998, 5.997, 20.631], [1.998, 1.995, 20.605], [6.001, 5.997, 20.608], [6.0, 1.994, 20.63], [-0.003, 7.998, 20.619], [-0.003, 3.996, 20.618], [3.999, 7.998, 20.618], [3.999, 3.996, 20.619], [4.009, 6.001, 22.324], [3.989, 1.998, 22.323], [-0.011, 6.001, 22.324], [0.008, 1.999, 22.322], [1.996, 8.009, 22.319], [1.995, 3.985, 22.319], [5.998, 7.988, 22.319], [5.998, 4.002, 22.319], [-0.006, 3.999, 23.972], [-0.006, 8.002, 23.971], [3.997, 3.999, 23.971], [3.997, 8.001, 23.972], [5.998, 6.001, 24.074], [5.998, 1.998, 24.06], [1.996, 5.999, 24.061], [1.996, 1.997, 24.077]]}}, {"contact_face": "(110)", "contact_strains_percent": [-1.0, -6.6], "area_angstrom2": 96.1, "formula": "Be48Ga24Ni46Te54Zr24", "electron_barrier_eV": 1.86, "hole_barrier_eV": 0.55, "interface_energy_J_per_m2": 0.3, "rough_electron_barriers_at_the_semiconductors_upper_and_lower_faces_from_the_field_in_its_middle_eV": [1.63, 2.1], "k_mesh": [4, 2, 1], "largest_force_eV_per_angstrom": 0.093, "relaxation_settled": true, "thickest_mixed_layer_angstrom": 0.0, "contact_atoms": 94, "contact_atoms_over_3.6_angstrom_from_the_semiconductors": 67, "structure_from_the_learned_potential": {"lattice_angstrom": [[8.005, 0.0, 0.0], [0.0, 12.007, 0.0], [2.046, -1.107, 38.761]], "species": ["Ni", "Ni", "Ga", "Zr", "Ni", "Ga", "Ni", "Ga", "Zr", "Zr", "Zr", "Ga", "Ni", "Ni", "Ni", "Ni", "Ni", "Ga", "Ga", "Ga", "Ga", "Ni", "Ni", "Ni", "Ni", "Zr", "Zr", "Zr", "Zr", "Ni", "Ni", "Be", "Te", "Te", "Te", "Te", "Te", "Te", "Be", "Be", "Be", "Be", "Be", "Te", "Te", "Te", "Te", "Te", "Te", "Be", "Be", "Be", "Be", "Be", "Be", "Te", "Te", "Te", "Te", "Te", "Te", "Be", "Be", "Be", "Be", "Be", "Be", "Te", "Te", "Te", "Te", "Te", "Te", "Be", "Be", "Be", "Be", "Be", "Be", "Te", "Te", "Te", "Te", "Te", "Te", "Be", "Be", "Be", "Be", "Be", "Be", "Te", "Te", "Te", "Te", "Te", "Te", "Be", "Be", "Be", "Be", "Be", "Be", "Te", "Te", "Te", "Te", "Te", "Te", "Be", "Be", "Be", "Be", "Be", "Be", "Te", "Te", "Te", "Te", "Te", "Te", "Be", "Be", "Be", "Be", "Be", "Be", "Te", "Te", "Te", "Te", "Te", "Te", "Zr", "Zr", "Zr", "Zr", "Ni", "Ni", "Ni", "Ni", "Ga", "Ga", "Ga", "Ga", "Ni", "Ni", "Ni", "Ni", "Ni", "Ni", "Ni", "Ni", "Ni", "Ga", "Zr", "Ga", "Ni", "Ni", "Ga", "Zr", "Ga", "Zr", "Zr", "Ni", "Ni", "Ni", "Ni", "Zr", "Zr", "Zr", "Zr", "Ga", "Ga", "Ga", "Ga", "Ni", "Ni", "Ni", "Ni", "Ni", "Ni", "Ni", "Ni", "Zr", "Zr", "Zr", "Zr", "Ga", "Ga", "Ga", "Ga", "Ni", "Ni", "Ni", "Ni"], "cartesian_positions_angstrom": [[1.962, 4.601, -16.19], [5.968, 4.602, -16.142], [7.964, 6.065, -16.201], [3.962, 9.141, -16.234], [1.99, 7.365, -16.356], [3.96, 6.004, -16.156], [5.929, 7.361, -16.306], [7.967, 11.993, -15.59], [3.963, 2.996, -15.744], [7.974, 9.072, -16.188], [7.972, 3.024, -15.701], [3.969, 11.982, -15.505], [1.959, 1.261, -15.332], [1.956, 10.706, -15.286], [5.972, 1.264, -15.337], [5.979, 10.693, -15.29], [3.961, 7.45, -14.209], [1.938, 8.681, -14.085], [1.976, 3.066, -13.732], [6.002, 8.672, -14.066], [5.956, 3.076, -13.739], [3.967, 1.565, -13.613], [7.965, 1.512, -13.611], [3.97, 10.085, -13.784], [7.972, 10.181, -13.758], [1.834, 5.858, -13.881], [6.07, 5.862, -13.812], [2.015, 11.88, -13.018], [5.929, 11.879, -13.031], [3.96, 3.914, -12.808], [7.97, 3.946, -12.853], [7.981, 8.058, -12.911], [3.909, 6.173, -11.832], [7.996, 6.05, -11.516], [4.019, 1.97, -11.16], [7.991, 1.982, -11.169], [3.996, 10.041, -11.289], [7.98, 10.01, -11.239], [2.036, 6.048, -10.042], [2.002, 1.934, -9.793], [2.021, 10.078, -9.853], [6.011, 1.961, -9.679], [5.955, 10.026, -9.75], [6.011, 4.075, -8.58], [2.029, 4.055, -8.564], [5.993, 7.941, -8.59], [2.012, 7.999, -8.554], [1.997, -0.01, -8.374], [6.003, -0.024, -8.355], [7.95, 4.027, -7.141], [4.082, 4.02, -7.129], [7.934, 8.0, -7.147], [4.071, 7.998, -7.132], [4.003, -0.007, -6.966], [7.999, -0.008, -6.963], [3.998, 2.032, -5.65], [4.006, 6.006, -5.677], [3.997, 9.972, -5.641], [0.008, 2.036, -5.655], [-0.001, 6.01, -5.683], [0.005, 9.969, -5.644], [6.004, 10.006, -4.245], [6.004, 2.001, -4.245], [6.004, 6.004, -4.245], [2.001, 10.006, -4.245], [2.001, 2.001, -4.245], [2.001, 6.004, -4.245], [6.004, 12.007, -2.83], [6.004, 4.002, -2.83], [6.004, 8.005, -2.83], [2.001, 12.007, -2.83], [2.001, 4.002, -2.83], [2.001, 8.005, -2.83], [0.0, 8.005, -1.415], [0.0, 0.0, -1.415], [0.0, 4.002, -1.415], [4.002, 8.005, -1.415], [4.002, 0.0, -1.415], [4.002, 4.002, -1.415], [0.0, 10.006, 0.0], [0.0, 2.001, 0.0], [0.0, 6.004, 0.0], [4.002, 10.006, 0.0], [4.002, 2.001, 0.0], [4.002, 6.004, 0.0], [2.001, 6.004, 1.415], [2.001, 10.006, 1.415], [2.001, 2.001, 1.415], [6.004, 6.004, 1.415], [6.004, 10.006, 1.415], [6.004, 2.001, 1.415], [2.001, 8.005, 2.83], [2.001, 12.007, 2.83], [2.001, 4.002, 2.83], [6.004, 8.005, 2.83], [6.004, 12.007, 2.83], [6.004, 4.002, 2.83], [4.002, 4.002, 4.245], [4.002, 8.005, 4.245], [4.002, 0.0, 4.245], [8.005, 4.002, 4.245], [8.005, 8.005, 4.245], [8.005, 0.0, 4.245], [4.002, 5.977, 5.659], [4.001, 10.033, 5.656], [4.0, 1.995, 5.693], [-0.001, 5.982, 5.649], [-0.001, 10.031, 5.648], [8.003, 1.995, 5.687], [1.993, 10.055, 7.051], [6.009, 5.964, 7.054], [6.007, 10.055, 7.051], [1.992, 5.964, 7.054], [1.994, 1.989, 7.119], [6.004, 1.988, 7.118], [2.0, 8.014, 8.354], [6.005, 8.014, 8.354], [6.006, 12.008, 8.586], [1.988, 0.002, 8.586], [1.979, 3.982, 8.558], [6.018, 3.981, 8.559], [-0.0, 8.007, 9.733], [4.002, 8.042, 9.732], [3.995, 12.033, 10.019], [3.997, 3.978, 9.952], [7.998, 12.009, 10.044], [-0.005, 3.936, 10.026], [3.995, 9.868, 11.283], [8.0, 9.848, 11.271], [7.999, 6.115, 11.198], [3.995, 6.141, 11.178], [4.001, 2.028, 11.438], [0.002, 1.957, 11.66], [2.006, 7.972, 12.88], [5.995, 7.975, 12.877], [2.196, 1.946, 13.803], [5.812, 1.947, 13.802], [0.004, 9.828, 13.753], [4.006, 9.804, 13.782], [0.006, 6.129, 13.649], [4.007, 6.156, 13.631], [1.97, 11.16, 14.058], [6.038, 11.158, 14.051], [1.986, 4.724, 13.889], [6.025, 4.726, 13.885], [-0.001, 0.521, 14.22], [0.001, 3.328, 14.157], [4.004, 0.278, 14.413], [2.007, 9.17, 15.265], [5.999, 9.173, 15.265], [2.015, 6.688, 15.169], [5.994, 6.692, 15.163], [2.013, 0.455, 16.347], [6.002, 0.456, 16.326], [0.003, 7.946, 15.341], [4.01, 4.983, 15.875], [4.003, 7.909, 15.439], [6.047, 3.286, 16.138], [1.966, 3.287, 16.144], [4.006, 1.873, 16.205], [0.006, 10.728, 16.264], [0.007, 1.824, 16.234], [0.002, 5.132, 16.018], [4.002, 10.663, 16.344], [0.002, 6.317, 18.398], [0.006, 0.285, 18.647], [4.01, 6.346, 18.258], [4.005, 0.241, 18.706], [5.99, 1.981, 18.51], [6.045, 7.931, 17.741], [2.027, 1.979, 18.525], [1.972, 7.943, 17.765], [1.998, 10.934, 18.502], [2.012, 4.958, 18.126], [6.019, 10.936, 18.476], [6.004, 4.952, 18.144], [4.007, 3.584, 17.921], [4.004, 9.473, 18.615], [0.007, 3.549, 17.965], [0.01, 9.505, 18.605], [6.011, 3.119, 20.858], [6.009, 9.098, 20.096], [2.006, 3.091, 20.882], [2.008, 9.123, 20.167], [4.041, 10.668, 20.951], [3.996, 4.68, 20.292], [-0.022, 10.68, 20.945], [0.019, 4.673, 20.335], [0.008, 7.761, 20.384], [0.015, 1.694, 20.785], [4.009, 7.734, 20.343], [4.003, 1.688, 20.798], [2.007, 0.328, 20.696], [2.006, 6.415, 20.22], [6.013, 0.383, 20.631], [6.014, 6.382, 20.265]]}, "structure_relaxed_in_r2scan": {"lattice_angstrom": [[8.005, 0.0, 0.0], [0.0, 12.007, 0.0], [2.048, -1.089, 38.753]], "species": ["Ni", "Ni", "Ga", "Zr", "Ni", "Ga", "Ni", "Ga", "Zr", "Zr", "Zr", "Ga", "Ni", "Ni", "Ni", "Ni", "Ni", "Ga", "Ga", "Ga", "Ga", "Ni", "Ni", "Ni", "Ni", "Zr", "Zr", "Zr", "Zr", "Ni", "Ni", "Be", "Te", "Te", "Te", "Te", "Te", "Te", "Be", "Be", "Be", "Be", "Be", "Te", "Te", "Te", "Te", "Te", "Te", "Be", "Be", "Be", "Be", "Be", "Be", "Te", "Te", "Te", "Te", "Te", "Te", "Be", "Be", "Be", "Be", "Be", "Be", "Te", "Te", "Te", "Te", "Te", "Te", "Be", "Be", "Be", "Be", "Be", "Be", "Te", "Te", "Te", "Te", "Te", "Te", "Be", "Be", "Be", "Be", "Be", "Be", "Te", "Te", "Te", "Te", "Te", "Te", "Be", "Be", "Be", "Be", "Be", "Be", "Te", "Te", "Te", "Te", "Te", "Te", "Be", "Be", "Be", "Be", "Be", "Be", "Te", "Te", "Te", "Te", "Te", "Te", "Be", "Be", "Be", "Be", "Be", "Be", "Te", "Te", "Te", "Te", "Te", "Te", "Zr", "Zr", "Zr", "Zr", "Ni", "Ni", "Ni", "Ni", "Ga", "Ga", "Ga", "Ga", "Ni", "Ni", "Ni", "Ni", "Ni", "Ni", "Ni", "Ni", "Ni", "Ga", "Zr", "Ga", "Ni", "Ni", "Ga", "Zr", "Ga", "Zr", "Zr", "Ni", "Ni", "Ni", "Ni", "Zr", "Zr", "Zr", "Zr", "Ga", "Ga", "Ga", "Ga", "Ni", "Ni", "Ni", "Ni", "Ni", "Ni", "Ni", "Ni", "Zr", "Zr", "Zr", "Zr", "Ga", "Ga", "Ga", "Ga", "Ni", "Ni", "Ni", "Ni"], "cartesian_positions_angstrom": [[1.962, 4.565, -16.189], [5.961, 4.573, -16.165], [7.964, 6.068, -16.22], [3.959, 9.144, -16.228], [2.016, 7.341, -16.316], [3.954, 5.976, -16.18], [5.894, 7.336, -16.277], [7.968, 11.965, -15.552], [3.966, 2.956, -15.753], [7.966, 9.06, -16.189], [7.964, 3.006, -15.695], [3.967, 11.962, -15.468], [1.96, 1.24, -15.341], [1.956, 10.662, -15.306], [5.974, 1.23, -15.336], [5.975, 10.653, -15.305], [3.958, 7.396, -14.208], [1.943, 8.639, -14.069], [1.98, 3.03, -13.709], [5.988, 8.631, -14.053], [5.955, 3.026, -13.715], [3.965, 1.538, -13.588], [7.971, 1.522, -13.584], [3.965, 10.038, -13.785], [7.969, 10.051, -13.756], [1.808, 5.796, -13.842], [6.092, 5.785, -13.823], [1.995, 11.817, -13.055], [5.943, 11.816, -13.055], [3.969, 3.987, -12.885], [7.968, 3.985, -12.873], [7.978, 8.027, -12.877], [3.938, 6.212, -11.811], [7.953, 6.046, -11.458], [4.01, 2.047, -11.187], [7.992, 2.009, -11.176], [4.0, 10.083, -11.293], [7.982, 10.034, -11.243], [2.04, 6.072, -10.049], [2.002, 1.985, -9.794], [2.026, 10.084, -9.842], [6.004, 2.004, -9.707], [5.96, 10.038, -9.746], [6.006, 4.093, -8.567], [2.025, 4.084, -8.563], [5.992, 7.962, -8.576], [2.013, 8.014, -8.549], [1.998, 0.014, -8.389], [6.0, 0.006, -8.38], [7.952, 4.03, -7.132], [4.072, 4.023, -7.12], [7.938, 8.017, -7.137], [4.066, 8.015, -7.121], [4.004, 0.002, -6.979], [7.999, 0.005, -6.979], [3.997, 2.034, -5.652], [4.006, 6.014, -5.676], [3.997, 9.985, -5.644], [0.008, 2.039, -5.656], [-0.001, 6.018, -5.683], [0.006, 9.984, -5.648], [6.004, 10.006, -4.245], [6.004, 2.001, -4.245], [6.004, 6.004, -4.245], [2.001, 10.006, -4.245], [2.001, 2.001, -4.245], [2.001, 6.004, -4.245], [6.004, 12.007, -2.83], [6.004, 4.002, -2.83], [6.004, 8.005, -2.83], [2.001, 12.007, -2.83], [2.001, 4.002, -2.83], [2.001, 8.005, -2.83], [0.0, 8.005, -1.415], [0.0, 0.0, -1.415], [0.0, 4.002, -1.415], [4.002, 8.005, -1.415], [4.002, 0.0, -1.415], [4.002, 4.002, -1.415], [0.0, 10.006, 0.0], [0.0, 2.001, 0.0], [0.0, 6.004, 0.0], [4.002, 10.006, 0.0], [4.002, 2.001, 0.0], [4.002, 6.004, 0.0], [2.001, 6.004, 1.415], [2.001, 10.006, 1.415], [2.001, 2.001, 1.415], [6.004, 6.004, 1.415], [6.004, 10.006, 1.415], [6.004, 2.001, 1.415], [2.001, 8.005, 2.83], [2.001, 12.007, 2.83], [2.001, 4.002, 2.83], [6.004, 8.005, 2.83], [6.004, 12.007, 2.83], [6.004, 4.002, 2.83], [4.002, 4.002, 4.245], [4.002, 8.005, 4.245], [4.002, 0.0, 4.245], [8.005, 4.002, 4.245], [8.005, 8.005, 4.245], [8.005, 0.0, 4.245], [4.002, 5.979, 5.655], [4.002, 10.034, 5.656], [4.002, 1.996, 5.693], [-0.0, 5.983, 5.648], [-0.0, 10.033, 5.65], [8.004, 1.996, 5.688], [1.996, 10.056, 7.055], [6.008, 5.965, 7.054], [6.007, 10.056, 7.055], [1.996, 5.965, 7.053], [1.997, 1.991, 7.12], [6.006, 1.991, 7.12], [2.0, 8.015, 8.356], [6.004, 8.015, 8.356], [6.01, 12.013, 8.59], [1.991, 0.006, 8.59], [1.987, 3.985, 8.555], [6.016, 3.985, 8.555], [-0.0, 8.007, 9.734], [4.002, 8.029, 9.734], [4.0, 12.04, 10.017], [4.001, 3.976, 9.956], [8.003, 12.024, 10.058], [-0.001, 3.937, 10.027], [4.001, 9.865, 11.284], [8.006, 9.849, 11.278], [8.005, 6.127, 11.203], [4.002, 6.137, 11.184], [4.002, 2.031, 11.472], [0.0, 1.993, 11.634], [2.007, 7.995, 12.914], [5.998, 8.007, 12.906], [2.169, 1.939, 13.827], [5.839, 1.938, 13.828], [0.003, 9.849, 13.751], [4.004, 9.844, 13.764], [0.003, 6.093, 13.637], [4.004, 6.074, 13.614], [1.972, 11.149, 14.029], [6.037, 11.148, 14.026], [1.986, 4.741, 13.899], [6.023, 4.74, 13.883], [0.002, 0.483, 14.308], [0.002, 3.357, 14.173], [4.004, 0.281, 14.451], [2.009, 9.173, 15.282], [6.002, 9.175, 15.282], [2.01, 6.682, 15.222], [6.001, 6.685, 15.206], [2.008, 0.436, 16.317], [6.006, 0.434, 16.298], [0.004, 7.939, 15.278], [4.016, 5.009, 15.897], [4.004, 7.905, 15.323], [6.045, 3.312, 16.16], [1.966, 3.316, 16.166], [4.003, 1.87, 16.228], [0.008, 10.692, 16.258], [0.007, 1.833, 16.26], [-0.009, 5.15, 16.02], [4.001, 10.619, 16.33], [0.006, 6.353, 18.411], [0.006, 0.25, 18.624], [4.008, 6.334, 18.354], [4.006, 0.229, 18.648], [5.991, 1.967, 18.485], [6.014, 7.919, 17.709], [2.022, 1.964, 18.504], [2.0, 7.937, 17.736], [1.999, 10.909, 18.488], [2.006, 4.969, 18.136], [6.015, 10.912, 18.46], [6.009, 4.952, 18.165], [4.003, 3.582, 17.934], [4.005, 9.453, 18.621], [0.009, 3.545, 17.988], [0.006, 9.469, 18.609], [6.011, 3.107, 20.842], [6.008, 9.097, 20.08], [2.003, 3.088, 20.876], [2.008, 9.112, 20.147], [4.03, 10.673, 20.951], [3.998, 4.684, 20.318], [-0.016, 10.682, 20.947], [0.012, 4.692, 20.345], [0.004, 7.778, 20.416], [0.013, 1.683, 20.776], [4.009, 7.755, 20.391], [4.0, 1.67, 20.795], [2.003, 0.339, 20.631], [2.007, 6.433, 20.231], [6.011, 0.384, 20.568], [6.01, 6.418, 20.242]]}}, {"contact_face": "(100)", "contact_strains_percent": [4.4, 4.4], "area_angstrom2": 80.1, "formula": "Be40Ga18Ni33Te46Zr20", "electron_barrier_eV": 2.05, "hole_barrier_eV": 0.36, "interface_energy_J_per_m2": 0.58, "rough_electron_barriers_at_the_semiconductors_upper_and_lower_faces_from_the_field_in_its_middle_eV": [2.54, 1.56], "k_mesh": [4, 4, 1], "largest_force_eV_per_angstrom": 0.067, "relaxation_settled": true, "thickest_mixed_layer_angstrom": 1.1, "contact_atoms": 71, "contact_atoms_over_3.6_angstrom_from_the_semiconductors": 46, "structure_from_the_learned_potential": {"lattice_angstrom": [[4.002, 8.005, 0.0], [-8.005, 4.002, 0.0], [-3.072, -2.226, 39.037]], "species": ["Zr", "Zr", "Ga", "Zr", "Ga", "Ga", "Zr", "Ga", "Ni", "Ni", "Ni", "Ni", "Ni", "Ni", "Ni", "Ni", "Ga", "Ga", "Zr", "Ga", "Te", "Zr", "Zr", "Zr", "Ni", "Te", "Te", "Te", "Te", "Te", "Be", "Be", "Be", "Be", "Be", "Te", "Te", "Te", "Te", "Te", "Be", "Be", "Be", "Be", "Be", "Te", "Te", "Te", "Te", "Te", "Be", "Be", "Be", "Be", "Be", "Te", "Te", "Te", "Te", "Te", "Be", "Be", "Be", "Be", "Be", "Te", "Te", "Te", "Te", "Te", "Be", "Be", "Be", "Be", "Be", "Te", "Te", "Te", "Te", "Te", "Be", "Be", "Be", "Be", "Be", "Te", "Te", "Te", "Te", "Te", "Be", "Be", "Be", "Be", "Be", "Te", "Te", "Te", "Te", "Te", "Be", "Be", "Be", "Be", "Te", "Te", "Te", "Te", "Te", "Zr", "Zr", "Zr", "Ga", "Ga", "Zr", "Ga", "Be", "Ni", "Ni", "Ni", "Ni", "Ni", "Ni", "Ni", "Ni", "Ga", "Ga", "Zr", "Ga", "Zr", "Zr", "Zr", "Ga", "Ni", "Ni", "Ni", "Ni", "Ni", "Ni", "Ni", "Ni", "Ga", "Ga", "Ga", "Ga", "Zr", "Zr", "Zr", "Zr", "Ni", "Ni", "Ni", "Ni", "Ni", "Ni", "Ni", "Ni"], "cartesian_positions_angstrom": [[-1.913, 6.924, -16.8], [2.113, 4.994, -16.798], [-3.058, 10.015, -16.756], [-3.948, 2.985, -16.8], [-5.121, 6.017, -16.704], [-1.131, 4.023, -16.612], [0.018, 0.919, -16.65], [0.894, 8.055, -16.675], [0.216, 5.861, -15.383], [-4.007, 7.877, -15.364], [-1.106, 9.183, -15.37], [-5.832, 3.878, -15.311], [0.752, 3.127, -15.302], [-3.224, 4.995, -15.234], [-2.001, 1.98, -15.178], [2.581, 7.135, -15.084], [2.012, 4.898, -13.974], [-3.96, 2.998, -13.963], [-3.293, 10.184, -13.951], [-0.2, 0.998, -13.879], [-2.079, 7.061, -13.886], [-5.356, 5.977, -13.82], [0.681, 7.999, -13.666], [-0.922, 4.107, -13.636], [-4.161, 8.031, -12.76], [-0.027, 2.182, -11.44], [0.018, 9.925, -11.431], [0.111, 5.994, -11.396], [-4.085, 5.992, -11.192], [-3.963, 10.013, -11.18], [-2.01, 2.006, -9.974], [-1.939, 6.017, -9.962], [-1.943, 9.988, -9.886], [1.997, 5.973, -9.867], [-6.052, 6.033, -9.847], [-1.985, 4.005, -8.539], [1.993, 8.022, -8.522], [-6.017, 3.999, -8.496], [-1.961, 7.987, -8.495], [1.979, 4.007, -8.44], [-3.996, 4.015, -7.096], [3.99, 8.0, -7.079], [-3.985, 7.998, -7.075], [0.017, 8.009, -7.065], [-0.022, 4.005, -7.051], [0.003, 10.018, -5.674], [-3.994, 5.998, -5.668], [-4.003, 10.003, -5.669], [-0.005, 1.992, -5.662], [-0.002, 6.008, -5.654], [2.001, 6.004, -4.245], [-2.001, 2.001, -4.245], [-2.001, 6.004, -4.245], [-2.001, 10.006, -4.245], [-6.004, 6.004, -4.245], [2.001, 8.005, -2.83], [-2.001, 4.002, -2.83], [-2.001, 8.005, -2.83], [-6.004, 4.002, -2.83], [-6.004, 8.005, -2.83], [-4.002, 8.005, -1.415], [0.0, 0.0, -1.415], [0.0, 4.002, -1.415], [0.0, 8.005, -1.415], [-4.002, 4.002, -1.415], [-4.002, 10.006, 0.0], [0.0, 2.001, 0.0], [0.0, 6.004, 0.0], [0.0, 10.006, 0.0], [-4.002, 6.004, 0.0], [-2.001, 6.004, 1.415], [-2.001, 10.006, 1.415], [-6.004, 6.004, 1.415], [2.001, 6.004, 1.415], [-2.001, 2.001, 1.415], [-2.001, 8.005, 2.83], [-6.004, 4.002, 2.83], [-6.004, 8.005, 2.83], [2.001, 8.005, 2.83], [-2.001, 4.002, 2.83], [0.0, 4.002, 4.245], [0.0, 8.005, 4.245], [-4.002, 4.002, 4.245], [-4.002, 8.005, 4.245], [4.002, 8.005, 4.245], [0.005, 6.004, 5.65], [0.002, 10.004, 5.658], [-4.011, 5.999, 5.645], [-4.012, 10.008, 5.65], [0.002, 1.999, 5.656], [-2.006, 5.996, 7.042], [-2.009, 10.084, 7.087], [-6.0, 5.935, 7.095], [-2.002, 1.918, 7.101], [1.997, 6.079, 7.1], [-2.046, 7.996, 8.456], [-1.967, 4.002, 8.479], [-6.093, 4.012, 8.532], [-5.994, 8.005, 8.488], [2.083, 7.992, 8.548], [0.024, 8.018, 9.732], [-4.057, 3.961, 9.747], [0.025, 4.003, 9.892], [-4.008, 7.942, 9.886], [-0.05, 9.989, 11.127], [-0.043, 6.091, 11.288], [-3.995, 5.872, 11.326], [0.199, 2.174, 11.513], [-4.108, 9.487, 11.79], [-5.922, 7.67, 13.438], [-3.764, 11.856, 13.499], [-1.993, 6.01, 13.486], [0.911, 6.8, 13.78], [-0.997, 2.829, 13.777], [0.104, 9.882, 13.867], [-4.956, 4.791, 13.782], [-3.114, 8.84, 13.953], [2.305, 8.591, 14.844], [0.057, 4.687, 15.085], [-1.245, 7.947, 15.039], [-2.818, 4.134, 14.913], [-2.117, 10.612, 15.124], [-3.938, 6.803, 15.094], [2.913, 5.943, 15.091], [0.999, 1.887, 15.208], [-6.068, 7.866, 16.469], [-4.027, 11.8, 16.488], [0.92, 6.893, 16.535], [-2.023, 5.858, 16.506], [-1.123, 2.721, 16.548], [-3.14, 8.788, 16.597], [-4.984, 4.735, 16.538], [-0.214, 9.792, 16.675], [2.881, 5.794, 18.036], [-1.042, 7.751, 18.048], [1.013, 1.752, 17.915], [-3.079, 3.682, 18.065], [-2.298, 10.907, 18.054], [1.597, 8.935, 18.154], [-4.341, 6.861, 18.025], [-0.253, 4.933, 17.974], [-5.132, 4.795, 19.394], [-1.106, 2.819, 19.401], [-3.174, 8.802, 19.418], [0.882, 6.801, 19.45], [-2.273, 5.854, 19.425], [1.721, 3.843, 19.414], [-0.322, 9.866, 19.559], [3.711, 7.931, 19.405], [-4.31, 6.854, 20.818], [-0.299, 4.933, 20.799], [-2.382, 10.941, 20.807], [1.671, 8.835, 20.925], [-0.975, 7.656, 20.931], [2.961, 5.786, 20.848], [-2.953, 3.735, 20.884], [1.055, 1.691, 20.907]]}, "structure_relaxed_in_r2scan": {"lattice_angstrom": [[4.002, 8.005, 0.0], [-8.005, 4.002, 0.0], [-3.074, -2.219, 39.001]], "species": ["Zr", "Zr", "Ga", "Zr", "Ga", "Ga", "Zr", "Ga", "Ni", "Ni", "Ni", "Ni", "Ni", "Ni", "Ni", "Ni", "Ga", "Ga", "Zr", "Ga", "Te", "Zr", "Zr", "Zr", "Ni", "Te", "Te", "Te", "Te", "Te", "Be", "Be", "Be", "Be", "Be", "Te", "Te", "Te", "Te", "Te", "Be", "Be", "Be", "Be", "Be", "Te", "Te", "Te", "Te", "Te", "Be", "Be", "Be", "Be", "Be", "Te", "Te", "Te", "Te", "Te", "Be", "Be", "Be", "Be", "Be", "Te", "Te", "Te", "Te", "Te", "Be", "Be", "Be", "Be", "Be", "Te", "Te", "Te", "Te", "Te", "Be", "Be", "Be", "Be", "Be", "Te", "Te", "Te", "Te", "Te", "Be", "Be", "Be", "Be", "Be", "Te", "Te", "Te", "Te", "Te", "Be", "Be", "Be", "Be", "Te", "Te", "Te", "Te", "Te", "Zr", "Zr", "Zr", "Ga", "Ga", "Zr", "Ga", "Be", "Ni", "Ni", "Ni", "Ni", "Ni", "Ni", "Ni", "Ni", "Ga", "Ga", "Zr", "Ga", "Zr", "Zr", "Zr", "Ga", "Ni", "Ni", "Ni", "Ni", "Ni", "Ni", "Ni", "Ni", "Ga", "Ga", "Ga", "Ga", "Zr", "Zr", "Zr", "Zr", "Ni", "Ni", "Ni", "Ni", "Ni", "Ni", "Ni", "Ni"], "cartesian_positions_angstrom": [[-1.887, 6.917, -16.795], [2.127, 4.981, -16.748], [-3.076, 10.027, -16.764], [-3.946, 2.971, -16.772], [-5.139, 6.03, -16.698], [-1.16, 4.031, -16.606], [0.041, 0.907, -16.661], [0.873, 8.063, -16.674], [0.186, 5.865, -15.395], [-3.966, 7.89, -15.35], [-1.149, 9.186, -15.338], [-5.832, 3.883, -15.291], [0.749, 3.12, -15.301], [-3.234, 4.991, -15.227], [-1.971, 1.96, -15.224], [2.558, 7.159, -15.06], [2.006, 4.935, -13.936], [-3.954, 2.988, -13.966], [-3.313, 10.178, -13.959], [-0.165, 1.008, -13.907], [-2.118, 7.006, -13.874], [-5.334, 6.017, -13.835], [0.643, 8.005, -13.677], [-0.897, 4.107, -13.627], [-4.157, 8.039, -12.734], [-0.039, 2.133, -11.447], [0.035, 9.961, -11.427], [0.11, 5.993, -11.387], [-4.102, 5.973, -11.193], [-3.946, 10.026, -11.184], [-2.01, 1.999, -9.966], [-1.954, 6.02, -9.946], [-1.943, 9.985, -9.889], [2.008, 5.974, -9.867], [-6.052, 6.031, -9.847], [-1.981, 4.003, -8.539], [1.995, 8.017, -8.516], [-6.014, 3.998, -8.492], [-1.962, 7.991, -8.497], [1.979, 4.004, -8.449], [-3.993, 4.013, -7.093], [3.994, 7.996, -7.075], [-3.988, 7.997, -7.075], [0.014, 8.006, -7.064], [-0.016, 4.006, -7.053], [0.003, 10.017, -5.674], [-3.993, 6.0, -5.67], [-4.004, 10.001, -5.67], [-0.004, 1.995, -5.666], [-0.001, 6.008, -5.657], [2.001, 6.004, -4.245], [-2.001, 2.001, -4.245], [-2.001, 6.004, -4.245], [-2.001, 10.006, -4.245], [-6.004, 6.004, -4.245], [2.001, 8.005, -2.83], [-2.001, 4.002, -2.83], [-2.001, 8.005, -2.83], [-6.004, 4.002, -2.83], [-6.004, 8.005, -2.83], [-4.002, 8.005, -1.415], [0.0, 0.0, -1.415], [0.0, 4.002, -1.415], [0.0, 8.005, -1.415], [-4.002, 4.002, -1.415], [-4.002, 10.006, 0.0], [0.0, 2.001, 0.0], [0.0, 6.004, 0.0], [0.0, 10.006, 0.0], [-4.002, 6.004, 0.0], [-2.001, 6.004, 1.415], [-2.001, 10.006, 1.415], [-6.004, 6.004, 1.415], [2.001, 6.004, 1.415], [-2.001, 2.001, 1.415], [-2.001, 8.005, 2.83], [-6.004, 4.002, 2.83], [-6.004, 8.005, 2.83], [2.001, 8.005, 2.83], [-2.001, 4.002, 2.83], [0.0, 4.002, 4.245], [0.0, 8.005, 4.245], [-4.002, 4.002, 4.245], [-4.002, 8.005, 4.245], [4.002, 8.005, 4.245], [0.004, 6.003, 5.653], [-0.004, 10.005, 5.663], [-4.011, 6.002, 5.649], [-4.012, 10.008, 5.657], [-0.0, 2.0, 5.66], [-2.006, 5.998, 7.04], [-2.012, 10.076, 7.084], [-6.002, 5.936, 7.088], [-2.005, 1.922, 7.093], [1.996, 6.075, 7.094], [-2.054, 7.99, 8.471], [-1.967, 4.008, 8.477], [-6.086, 4.009, 8.525], [-5.999, 8.005, 8.501], [2.069, 7.994, 8.542], [0.012, 8.022, 9.733], [-4.046, 3.958, 9.73], [0.018, 4.032, 9.882], [-4.02, 7.936, 9.891], [-0.023, 9.997, 11.098], [-0.037, 6.101, 11.311], [-4.011, 5.849, 11.354], [0.181, 2.196, 11.54], [-4.124, 9.512, 11.813], [-5.935, 7.695, 13.405], [-3.783, 11.872, 13.513], [-2.015, 5.991, 13.511], [0.881, 6.821, 13.78], [-0.996, 2.836, 13.794], [0.11, 9.869, 13.835], [-4.938, 4.788, 13.783], [-3.126, 8.819, 13.929], [2.275, 8.592, 14.854], [0.009, 4.691, 15.138], [-1.222, 7.989, 15.031], [-2.851, 4.081, 14.961], [-2.108, 10.572, 15.084], [-3.985, 6.802, 15.113], [2.879, 5.958, 15.074], [1.104, 1.928, 15.142], [-6.066, 7.884, 16.461], [-4.012, 11.807, 16.473], [0.92, 6.883, 16.533], [-2.047, 5.866, 16.509], [-1.077, 2.68, 16.538], [-3.153, 8.796, 16.573], [-4.998, 4.697, 16.532], [-0.204, 9.799, 16.651], [2.885, 5.803, 18.04], [-1.058, 7.77, 18.01], [1.034, 1.742, 17.921], [-3.013, 3.713, 17.996], [-2.319, 10.882, 18.045], [1.591, 8.933, 18.135], [-4.314, 6.85, 17.981], [-0.229, 4.895, 17.912], [-5.103, 4.786, 19.378], [-1.075, 2.81, 19.39], [-3.166, 8.791, 19.403], [0.875, 6.8, 19.43], [-2.253, 5.863, 19.408], [1.731, 3.854, 19.378], [-0.32, 9.888, 19.529], [3.696, 7.936, 19.397], [-4.291, 6.857, 20.815], [-0.295, 4.91, 20.81], [-2.372, 10.927, 20.825], [1.667, 8.875, 20.926], [-0.958, 7.682, 20.932], [2.977, 5.772, 20.858], [-2.921, 3.722, 20.858], [1.066, 1.693, 20.893]]}}], "notes_on_the_results": {"notes": ["in cells 1, 2 and 3 the two interfaces together are rich in the semiconductor's anions, as the search could choose among a face's endings and add atoms; a real contact with fewer to draw on could have another barrier", "at hole barriers under 0.00 eV the Fermi level is inside r²SCAN's own valence band, whose holes may hold the barrier up", "the search could add or remove atoms at the chemical potentials given, as if from a reservoir, and the interface energy includes what that gained; had the two crystals been their only source, with pure elements left over, the same cells would give 0.83 J/m², or less if those elements reacted in turn"]}, "run_times": ["structure search with the learned potential PET-MAD, 5 runs (140 to 198 atoms): 592 to 1,258 s each on 16 vCPUs (AMD EPYC).", "r²SCAN relaxation in our DFT code, 3 runs (140 to 196 atoms): 162 to 262 s each on 16 vCPUs (AMD EPYC, Intel Xeon).", "r²SCAN single point in our DFT code (140 atoms): 1,118 s on 16 vCPUs (AMD EPYC).", "r²SCAN single point in our DFT code, 2 runs (157 to 196 atoms): 149 to 405 s each on 60 vCPUs (AMD EPYC)."]}